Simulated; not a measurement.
{"formula": "Cs2TeCl6", "space_group": "Fm-3m", "property": "electronic permittivity and Born charges", "method": {"name": "HSE06 perturbation theory, with the ions held, on the structure from r²SCAN+rVV10", "program": "dft", "known_error": "In our tests of HSE06 on 19 crystals without moments, the electronic permittivity was typically 2% from the measured one, and at worst 35% too low."}, "notes": ["The indices and the reflectance, at normal incidence, hold well below the gap and above the vibrations, and the polarisability is by Clausius and Mossotti's relation.", "Tensors have x along a and y in the plane of a and b, and a Born tensor is that of the atom at its site's listed position, with a row for each direction of the field.", "The structure's stability wasn't tested in HSE06.", "The values leave out spin–orbit coupling.", "The remaining notes are on the crystal's structure and ground state.", "The gap of a halide in r²SCAN+rVV10 is typically 25 to 35% too narrow, by our tests.", "With spin–orbit coupling a gap in r²SCAN+rVV10 is usually too narrow, so it needn't be nearer the real one than the gap without."], "structure": {"cell": {"a": 10.37}, "sites": [["Cs", "8c", 0.25, 0.25, 0.25], ["Te", "4a", 0, 0, 0], ["Cl", "24e", 0.2462, 0, 0]], "relaxed_in": "r²SCAN+rVV10", "starting_structure": "a measured one from the Crystallography Open Database"}, "values": {"electronic_permittivity": 3.27, "refractive_index": 1.81, "principal_refractive_indices": [1.807, 1.807, 1.807], "birefringence": 0.0, "reflectance_below_the_gap": 0.083, "electronic_polarisability_Å3_per_formula_unit": 28.6, "electronic_permittivity_tensor": [[3.27, 0, 0], [0, 3.27, 0], [0, 0, 3.27]], "born_charges_e": [{"site": "Cs", "mean": 1.32}, {"site": "Te", "mean": 4.52}, {"site": "Cl", "mean": -1.19, "tensor": [[-2.39, 0, 0], [0, -0.59, 0], [0, 0, -0.59]]}]}, "ground_state": {"method": "r²SCAN+rVV10", "program": "dft", "energy_above_hull_meV_per_atom": 0, "magnetic_order": "none"}, "run_times": {"this_property": ["HSE06 single point (9 atoms, 16 k-points): 7 s on 16 vCPUs (Intel Xeon).", "HSE06 DFPT permittivity and Born charges with their ground state (9 atoms, 16 k-points, further k-points of its own for the field's response): 15 s on 16 vCPUs (AMD EPYC).", "Together these used 5.9 vCPU-minutes."]}}